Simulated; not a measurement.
{"formula": "Ni3AuAl2", "space_group": "P4/mmm", "property": "Mössbauer parameters", "of": {"nucleus": "197Au"}, "method": {"name": "r²SCAN", "program": "dft", "known_error": "Those of linear gold(I) were 11 to 38% too small, and those of square-planar gold(III) up to 1.9 mm/s off, most of all where the measured one is near zero."}, "notes": ["Spin–orbit coupling is left out, which can move the gradients at and beside Au. In our tests it moved some heavy elements' by next to nothing, and Bi's in Bi₂Se₃ by over half."], "caution": "Some of these results are doubtful; see the notes after them.", "values": {"sites": {"Au": {"isomer_shift_mm_per_s": null, "quadrupole_splitting_mm_per_s": -0.01}}}, "structure": {"cell": {"a": 2.881, "c": 8.992}, "sites": [["Ni", "1a", 0, 0, 0], ["Ni", "2g", 0, 0, 0.3059], ["Au", "1d", 0.5, 0.5, 0.5], ["Al", "2h", 0.5, 0.5, 0.1597]], "relaxed_in": "r²SCAN", "starting_structure": "a calculated one from the Alexandria database"}, "ground_state": {"method": "r²SCAN", "program": "dft", "energy_above_hull_meV_per_atom": 45, "magnetic_order": "none"}, "notes_on_the_results": {"notes": ["The parameters are for atoms at rest. Velocities are for the γ ray of 77.3 keV. The splitting has the sign of eQVzz, for the ground level's tabulated quadrupole moment Q of +547 mb (Stone, IAEA, INDC(NDS)-0833, 2021).", "At Au the isomer shift comes out as +1.48 mm/s.", "At Au, a coarser mesh of k-points changes the quadrupole splitting by 0.01 mm/s.", "So its gradient, in 10²¹ V/m², isn't given as a value: Vzz = −0.090 along c and η = 0.", "By Löwdin's projections in the DFT code, Au's d orbitals hold 9.70 electrons, and dxy + dx²−y² − (dxz + dyz)/2 − dz² is +0.04, with z along the axis of Vzz. These counts move charge from anions to cations, so they compare only between sites with like neighbours, and to about 0.03 electron. A positive imbalance makes Vzz more positive, but uneven p orbitals, which aren't counted, often outweigh it.", "The isomer shift is against a source in Pt, from the density at the nucleus by a straight line that is fitted to the measured shifts of 12 sites. It misses those by nearly a fifth of their range, so the shift isn't given as a value."]}, "run_times": {"this_property": ["r²SCAN single point with electric field gradients (6 atoms, 5,292 k-points): 69 s on 4 vCPUs (Intel Xeon).", "r²SCAN single point with electric field gradients on a coarser k-mesh as a check (6 atoms, 2,420 k-points): 10 s on 4 vCPUs (Intel Xeon).", "r²SCAN single point (6 atoms, 1,152 k-points): 16 s on 4 vCPUs (AMD EPYC).", "Together these used 6.3 vCPU-minutes."]}}